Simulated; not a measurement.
{"formula": "Eu2Ni12P7", "space_group": "P-6", "property": "plasma frequency and Fermi velocity", "method": {"name": "r²SCAN", "program": "The DFT code and BoltzTraP2 26.3.1", "known_error": "In our tests on 28 metals, its plasma frequencies missed the measured ones by 13% in the median and were mostly too high, most of all in the magnets Fe and FeSn, at 1.7 and 2.6 times the measured."}, "notes": ["BoltzTraP2 interpolated the bands from 234 irreducible k-points. The sums over the Fermi surface are at 300 K, without spin–orbit coupling. The plasma frequency is Drude's, unscreened. All electrons are taken to have one mean free path λ, which isn't calculated. Correlations that make electrons heavier are left out.", "These are the figures of the magnetic order that is given, and can change much with that order.", "The remaining notes are on the crystal's structure and ground state.", "r²SCAN puts Eu's filled 4f levels too high, which narrows the gap of a compound of divalent Eu or closes it, and its volume can be 5% too small. It also binds trivalent Eu too weakly, by about 0.6 eV for each Eu atom beyond its usual error, in our test against measurement.", "r²SCAN can choose the wrong magnetic order in a metal."], "values": {"plasma_frequency_eV": 2.14, "rms_fermi_velocity_1e5_m_per_s": 1.72, "resistivity_times_mean_free_path_1e-16_ohm_m2": 20.5, "lowest_plasma_frequency_eV": 1.51, "highest_plasma_frequency_eV": 3.03, "resistivity_times_mean_free_path_along_best_axis_1e-16_ohm_m2": 11.1, "resistivity_times_mean_free_path_along_worst_axis_1e-16_ohm_m2": 35.7, "spin_polarisation_of_current_percent": 0}, "structure": {"cell": {"a": 9.049, "c": 3.69}, "sites": [["Eu", "1a", 0, 0, 0], ["Eu", "1d", "1/3", "2/3", 0.5], ["Ni", "3j", 0.0965, 0.391, 0], ["Ni", "3j", 0.3948, 0.2128, 0], ["Ni", "3k", 0.0457, 0.7599, 0.5], ["Ni", "3k", 0.5482, 0.1242, 0.5], ["P", "1e", "2/3", "1/3", 0], ["P", "3j", 0.073, 0.6307, 0], ["P", "3k", 0.2664, 0.0381, 0.5]], "relaxed_in": "r²SCAN", "starting_structure": "a calculated one from the Materials Project"}, "ground_state": {"method": "r²SCAN", "program": "dft", "energy_above_hull_meV_per_atom": 47, "magnetic_order": "ferrimagnetic", "kind_of_order_is_decided_in_this_method": false}, "notes_on_the_results": {"notes": ["The plasma frequency is 1.51 eV in the ab plane and 3.03 along c, with a root mean square of 2.14.", "The resistivity times λ is 35.7 × 10⁻¹⁶ Ω m² in the ab plane and 11.1 along c, with a harmonic mean of 20.5.", "The mean plasma frequency is 1.51 eV for the spin of the positive moments and 1.51 eV for the spin of the negative moments, which add in squares. In these sums the two spins have 0.34 and 0.39 states per eV and atom, with root-mean-square velocities of 1.78 and 1.67 × 10⁵ m/s. With one relaxation time, the current's spin polarisation is 0%.", "The remaining notes are on the crystal's structure and ground state.", "Its opposed Eu moments are equal, as in an antiferromagnet, and it counts as ferrimagnetic only because no symmetry relates their sites."]}, "run_times": {"this_property": ["r²SCAN single point with band energies, 7 runs (21 atoms, 504 k-points, spin-polarised): from 50 s (bands at 35 k-points) to 2.0 min (bands at 234 k-points) on 16 vCPUs, summing to 11 min.", "BoltzTraP2, band interpolation and Boltzmann transport, 3 runs (21 atoms, 30 bands): from 6 s (35 irreducible k-points) to 8 s (234 irreducible k-points) on 4 vCPUs (AMD EPYC), summing to 20 s.", "Together these used 2.9 vCPU-hours."]}}